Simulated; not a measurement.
{"formula": "TiPtAuZn", "space_group": "F-43m", "property": "optical response and colour of a metal", "method": {"name": "r²SCAN", "program": "dft", "known_error": "In our tests on 21 metals, its reflectance near 633 nm missed the measured one by 4 percentage points in the median, but by 19 to 28 in copper, TiN and AuAl₂, and in an earlier test by 38 in VN."}, "notes": ["The spectrum is that of independent particles, without local fields or spin–orbit coupling. The free electrons' damping isn't calculated, but taken as 0.1 eV. The transitions between bands are smeared by 0.1 eV, and their lifetimes, which would smooth peaks and dips, are left out.", "A reflectance is a flat surface's at normal incidence, and the colour is that of its mirror reflection in daylight. They and ε are means over polarisations. The film is free-standing and has that mean ε, and the sunlight is AM1.5G. The sphere is far smaller than the wavelength, and a value for a range is a mean over photon energy. The dip is the lowest clear local minimum from 390 to 750 nm, and its place is only rough.", "r²SCAN puts the filled d bands of Au too high, so any transitions from them begin too low, in a true metal by some tenths of an eV.", "The lowest plasmon is taken as the first energy at which ε₁ rises through zero with an ε₂ under 2, or under 5 if that zero is sharp. The strongest peak of energy loss can lie far higher. Over 8 eV ε₁ often grazes zero, so the plasmon can be many eV wide, and another zero could have counted. Its energy hasn't been tested against measurement."], "structure": {"cell": {"a": 6.292}, "sites": [["Ti", "4a", 0, 0, 0], ["Pt", "4c", 0.25, 0.25, 0.25], ["Au", "4d", 0.75, 0.75, 0.75], ["Zn", "4b", 0.5, 0.5, 0.5]], "relaxed_in": "r²SCAN", "starting_structure": "a calculated one from the Open Quantum Materials Database"}, "values": {"unscreened_plasma_energy_of_free_electrons_eV": 5.02, "lowest_plasmon_eV": 12.37, "interband_onset_eV": null, "reflectance_percent": {"450 nm": 36, "550 nm": 47, "633 nm": 47, "650 nm": 48}, "permittivity_at_633_nm": {"ε1": 0.19, "ε2": 14}, "dip_in_reflectance": {"wavelength_nm": 460, "reflectance_percent": 36}, "interband_ε2": {"0.5 eV": 85, "0.75 eV": 51, "1 eV": 24, "1.25 eV": 18, "1.5 eV": 18, "2 eV": 13, "3 eV": 12, "5 eV": 11}, "colour_CIELAB": {"L*": 74, "a*": -7, "b*": 9, "C*": 12}, "sunlight_absorbed_by_an_opaque_piece_percent": 42, "daylight_through_a_10_nm_film_percent": 30, "absorption_of_a_small_sphere_in_water_um2_per_um3": {"400 to 700 nm": 17, "700 to 1350 nm": 6.8}, "mean_interband_ε2_from_800_to_2500_nm": 36}, "ground_state": {"method": "r²SCAN", "program": "dft", "energy_above_hull_meV_per_atom": 78, "magnetic_order": "none"}, "notes_on_the_results": {"notes": ["The mean ε₁ first rises through zero at 1.94 eV, but with an ε₂ of 14 that is too damped to count as a plasmon. The lowest zero that is sharp, or has little loss, is the plasmon at 12.37 eV.", "Up to 8 eV, the mean ε₂ of the transitions between bands has a local peak of 15 at 4.3 eV. It is already over 1 at 0.3 eV, the lowest energy that is looked at, so no onset is given. A clear window, in which it stays under 1 just above the plasmon, is looked for only where the plasmon lies under 5 eV.", "Between 0.5 and 5 eV, a small sphere of it in water absorbs with its most prominent peak at 2.60 eV, where its cross-section for each volume is 25 μm² per μm³ and ε is −0.22 + 10i. By 5 eV that cross-section has risen further, to 47. The sphere's plasmon needs ε₁ near −3.5 and a small ε₂."]}, "run_times": {"this_property": ["r²SCAN single point with independent-particle optics (4 atoms, 1,024 k-points, 62 bands, k·p interpolation between the k-points): 24 s on 4 vCPUs (Intel Xeon)."]}}